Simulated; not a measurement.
{"formula": "SrPH", "space_group": "P2_1/m", "property": "relaxed structure and formation energy", "method": {"name": "r²SCAN", "program": "dft", "known_error": "On compounds other than oxides and halides in our tests, it missed measured formation enthalpies by 0.06 eV per atom and volumes by 1.6% on average. Its competing phases and elements may have used any of our builds. Put on one zero, their energies agreed within 0.13 meV per atom in nine of ten, but about one magnetic run in fifty ended in another state."}, "notes": ["A learned potential took the relaxation's first steps, and DFT finished it. No distortion of lower symmetry was looked for, except any that an order of spins or orbitals brings, so the crystal may be unstable against one.", "The hull is built from a list of measured and predicted phases of these elements, in the same method. Most of those were relaxed by a learned potential and then loosely by DFT, which in a few left the potential's cell as it was.", "The formation energy leaves out zero-point energy, which matters with so much hydrogen.", "The formation energy is relative to fcc Sr (ferromagnetic in r²SCAN, unlike the real metal; the moments lower that metal by about 8 meV per Sr atom), black P (measured enthalpies usually start from red P or else from white P, which lies higher) and H₂ molecules."], "structure": {"cell": {"a": 4.287, "b": 4.669, "c": 6.334, "beta": 97.01}, "sites": [["Sr", "2e", 0.2491, 0.25, 0.2489], ["P", "2e", 0.2579, 0.25, 0.7551], ["H", "2e", 0.9689, 0.25, 0.6131]], "relaxed_in": "r²SCAN", "before_relaxation": {"source": "a calculated one from the Alexandria database", "space_group": "P2_1/m", "cell": {"a": 4.277, "b": 4.679, "c": 6.332, "beta": 97.07}, "sites": [["Sr", "2e", 0.25, 0.25, 0.2488], ["P", "2e", 0.2583, 0.25, 0.7553], ["H", "2e", 0.9645, 0.25, 0.6135]]}}, "values": {"formation_energy_eV_per_atom": -0.902, "energy_above_hull_meV_per_atom": 0, "cohesive_energy_eV_per_atom": 3.41, "band_gap_eV": 1.06, "gap_is_direct": false, "least_direct_gap_eV": 1.18, "density_g_per_cm3": 3.16, "volume_Å3_per_atom": 20.97, "magnetic_order": "none", "dimensions_of_bonding": 3, "is_polar": false, "nearest_neighbours_Å": {"P–H": 1.44, "Sr–H": 2.7}, "neighbours": {"Sr": "3 H (2 at 2.70 and 1 at 2.73 Å) and 6 P at 3.13 to 3.20 Å", "P": "1 H at 1.44 Å and 6 Sr at 3.13 to 3.20 Å", "H": "1 P at 1.44 Å and 3 Sr (2 at 2.70 and 1 at 2.73 Å)"}, "lowest_mixture_of_other_formulas": [{"formula": "Sr3P4", "space_group": "Fdd2", "share_of_atoms": 0.583, "formation_energy_eV_per_atom": -1.147, "structure_is_from": "the Materials Project"}, {"formula": "SrH2", "space_group": "Pnma", "share_of_atoms": 0.25, "formation_energy_eV_per_atom": -0.661, "structure_is_from": "the Materials Project"}, {"formula": "H2", "share_of_atoms": 0.167}], "energy_above_that_mixture_meV_per_atom": -68}, "notes_on_the_results": {"notes": ["Through its 3 H, Sr shares edges with 2 Sr, and corners with 2 Sr (Sr–H–Sr 120°). That count leaves out P.", "Another structure of this formula, one from OQMD in space group R3m, is level with the crystal, and has nearly the same volume.", "No moments survive from a start with parallel spins.", "The band gap is indirect, from Γ to a point near k = (0.5, 0.44, 0). The least direct gap lies at Γ. Here k is in the reciprocal axes of the conventional cell.", "At its size, the gap in r²SCAN is typically 20 to 40% too narrow, by our tests, and can be under half the real one."]}, "run_times": {"relaxation_and_ground_state": ["The learned potential PET-MAD, first guess at the structure, which DFT may not use (6 atoms): 9 s on 4 vCPUs (AMD EPYC).", "r²SCAN single point, 2 runs (6 atoms): 8 s (72 k-points, spin-polarised) and 10 s (280 k-points) on 4 vCPUs (Intel Xeon).", "r²SCAN relaxation (6 atoms, 72 k-points, 5 steps): 9 s on 4 vCPUs (Intel Xeon).", "r²SCAN single point with band energies, 3 runs (6 atoms, 72 k-points): from 6 s (bands at 22 k-points) to 10 s (bands at 159 k-points) on 4 vCPUs (Intel Xeon), summing to 23 s.", "Together these used 3.9 vCPU-minutes."]}}